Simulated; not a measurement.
{"formula": "Mn(PO4)F", "space_group": "P-1", "property": "relaxed structure and formation energy", "method": {"name": "r²SCAN+U (U = 1.7 eV on Mn)", "program": "dft", "known_error": "On oxides and halides with a U in our tests, it missed measured formation enthalpies by 0.03 eV per atom and volumes by 1% on average. Its competing phases and elements may have used any of our builds. Put on one zero, their energies agreed within 0.13 meV per atom in nine of ten, but about one magnetic run in fifty ended in another state."}, "notes": ["A learned potential took the relaxation's first steps, and DFT finished it. No distortion of lower symmetry was looked for, except any that an order of spins or orbitals brings, so the crystal may be unstable against one.", "The hull is built from a list of measured and predicted phases of these elements, in the same method. Most of those were relaxed by a learned potential and then loosely by DFT, which in a few left the potential's cell as it was.", "The energies of the metals with a U, and of O₂, F₂ and Cl₂, each have a shift that is fitted to measured formation enthalpies.", "In our tests on fluorides of Cr and Co, the method favoured the metal's higher valence by about 0.2 eV per metal atom, which bears on the energy above the hull.", "A label such as Mn1 counts that element's sites, in the structure's order.", "The formation energy is relative to Mn's fitted energy, black P (measured enthalpies usually start from red P or else from white P, which lies higher), O₂'s fitted energy and F₂'s fitted energy.", "Our list of phases has no other structure of this formula, so none was compared.", "The relaxed crystal is itself among the listed phases, one from the Materials Project.", "In our tests on oxides, the gap in r²SCAN with a U missed measured ones by 0.5 eV on average, and was about as often too wide as too narrow.", "r²SCAN+U can choose the wrong magnetic order, or give one to a crystal that really has none."], "structure": {"cell": {"a": 5.014, "b": 5.062, "c": 7.04, "alpha": 109.58, "beta": 106.96, "gamma": 97.06}, "sites": [["Mn", "1a", 0, 0, 0], ["Mn", "1h", 0.5, 0.5, 0.5], ["P", "2i", 0.0599, 0.3805, 0.7364], ["O", "2i", 0.1458, 0.1658, 0.8395], ["O", "2i", 0.1617, 0.6906, 0.9088], ["O", "2i", 0.2051, 0.3467, 0.569], ["O", "2i", 0.2687, 0.7052, 0.3782], ["F", "2i", 0.3537, 0.183, 0.2323]], "relaxed_in": "r²SCAN+U (U = 1.7 eV on Mn)", "before_relaxation": {"source": "a calculated one from the Materials Project", "space_group": "P-1", "cell": {"a": 5.151, "b": 5.188, "c": 7.228, "alpha": 109.28, "beta": 106.98, "gamma": 96.64}, "sites": [["Mn", "1a", 0, 0, 0], ["Mn", "1h", 0.5, 0.5, 0.5], ["P", "2i", 0.0645, 0.3877, 0.7384], ["O", "2i", 0.1447, 0.1788, 0.8443], ["O", "2i", 0.1637, 0.693, 0.9027], ["O", "2i", 0.2142, 0.3452, 0.5776], ["O", "2i", 0.2562, 0.6983, 0.379], ["F", "2i", 0.3509, 0.1805, 0.235]]}}, "values": {"formation_energy_eV_per_atom": -2.237, "energy_above_hull_meV_per_atom": 31, "band_gap_eV": 0.76, "gap_is_direct": false, "least_direct_gap_eV": 0.88, "density_g_per_cm3": 3.59, "volume_Å3_per_atom": 11.15, "magnetic_order": "ferromagnetic", "kind_of_order_is_decided_in_this_method": true, "net_moment_μB_per_formula_unit": 3.0, "dimensions_of_bonding": 3, "is_polar": false, "nearest_neighbours_Å": {"P–O": 1.53, "Mn–O": 1.85, "Mn–F": 1.88}, "neighbours": {"Mn1 and Mn2": "4 O at 1.85 to 1.87 Å and 2 F at 1.88 to 1.89 Å [MnO₄F₂ octahedron, angles 87 to 93°]", "P": "4 O (1 at 1.53 and 3 at 1.54 Å)", "O1, O2, O3 and O4": "1 P at 1.53 to 1.54 Å and 1 Mn at 1.85 to 1.87 Å (P–O–Mn 128 to 147°)", "F": "2 Mn at 1.88 and 1.89 Å (138° apart)"}, "shortest_distances_of_other_pairs_Å": {"Mn–Mn": 3.52}, "lowest_mixture_of_other_formulas": [{"formula": "MnP2O7", "space_group": "P-1", "share_of_atoms": 0.476, "formation_energy_eV_per_atom": -2.249, "structure_is_from": "the Materials Project"}, {"formula": "MnPO4", "space_group": "P2_1/c", "share_of_atoms": 0.286, "formation_energy_eV_per_atom": -2.34, "structure_is_by_analogy": true}, {"formula": "MnF3", "space_group": "C2/c", "share_of_atoms": 0.191, "formation_energy_eV_per_atom": -2.774, "structure_is_from": "the Materials Project"}, {"formula": "O2", "share_of_atoms": 0.048}], "energy_above_that_mixture_meV_per_atom": 31}, "notes_on_the_results": {"notes": ["Through its 4 O and 2 F, each Mn shares corners with 2 Mn (Mn–F–Mn 138°) and 4 P. Through its 4 O, P shares corners with 4 Mn.", "Occupations of the d shells' natural orbitals, out of 1 for each spin, with U = 1.7 eV on Mn: Mn1, majority 0.99 × 3, 0.49, 0.41 and minority 0.32, 0.25, 0.15, 0.13, 0.11; Mn2, majority 0.99 × 3, 0.48, 0.40 and minority 0.33, 0.26, 0.16, 0.13, 0.12.", "The band gap is indirect, from a point near k = (0.27, 0.01, 0.04) to the zone-boundary point k = (0.5, −0.5, 0). Both edges of the gap belong to the majority spin. The least direct gap within one spin lies at the zone-boundary point k = (0.5, −0.5, 0). Here k is in the reciprocal axes of the conventional cell."]}, "run_times": {"relaxation_and_ground_state": ["r²SCAN+U single point, 30 runs (spin-polarised): from 8 s (14 atoms, 72 k-points) to 35 s (28 atoms, 72 k-points, light settings) on 16 vCPUs (AMD EPYC), summing to 7.7 min.", "r²SCAN+U single point (14 atoms, 140 k-points, light settings): 36 s on 4 vCPUs (AMD EPYC).", "r²SCAN+U search for the lowest filling of the orbitals (14 atoms, 18 k-points, spin-polarised, light settings): 17 s on 4 vCPUs (AMD EPYC).", "r²SCAN+U relaxation (14 atoms, 120 k-points, spin-polarised, 7 steps): 23 s on 16 vCPUs (AMD EPYC).", "r²SCAN+U single point with band energies, 3 runs (14 atoms, 288 k-points, spin-polarised): from 22 s (bands at 30 k-points) to 32 s (bands at 428 k-points) on 16 vCPUs (AMD EPYC), summing to 83 s.", "Together these used 2.6 vCPU-hours."]}}